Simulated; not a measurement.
{"material": "NbCr₂ on AlN(000-1)", "family": "contacts to nitride semiconductors", "design": {"semiconductor": "AlN", "face": "(000-1)", "contact": "NbCr2"}, "name": "NbCr₂ on AlN(000-1)", "semiconductor": "AlN", "semiconductor_face": "(000-1)", "contact": "NbCr2", "contact_structure": "relaxed from COD 1524739", "contact_space_group": "Fd-3m", "spin": "none, so any magnetic order is left out", "terminating_element": null, "segregated_element": null, "method": "Periodic cells of alternating semiconductor and contact, each with two interfaces and its own orientation of the contact, which takes the strain. The learned potential PET-MAD chose each cell's endings and arrangement. Our DFT code then relaxed all but the semiconductor's middle in r²SCAN (PAW, 480 eV). A barrier joins r²SCAN's Fermi level to the bulk's HSE06 band edges through the electrostatic potential in that middle, with spin–orbit coupling in the valence edge. It is the named face's, and the interface energy is the mean of that face's and the opposite one's. The interface energy is against the bulk semiconductor and the strained contact, whose strain energy is the learned potential's, at the chemical potentials given, which are in the middle of any range that is left free, and against the pure element for any added atoms. That with no reservoir has each cell at the potentials that favour it least, of those that the two crystals allow. A relaxation has settled once its forces are under 0.12 eV/Å and the next step promises under 0.03 eV, or once they are under 0.35 eV/Å and two steps have gained under 0.03 eV.", "check_against_measurements": {"summary": "This method failed its comparison with measurements on such contacts. Against published electron barriers of 13 contacts on GaN and AlN, it was 1.16 eV off (root mean square), though studies of n-type and p-type layers differ by more than that among themselves. Within one study, the difference between two contacts was 1.00 eV off, which is worse than the 0.42 eV of predicting none. AlGaN₂, BN, most compounds and interface energies are unchecked. That comparison came before the search was made to favour stoichiometric faces, and a rerun of most of its cases was still worse than predicting none. The calculated gaps of GaN and AlN are 3.15 and 5.61 eV, against a measured 3.43 (Liu et al., MRS Proceedings) and 6.02 (Physical Review B 82, 075208, 2010). So these values are this method's, and aren't known to be a real contact's.", "properties": {}}, "notes": ["with one cell, the barrier is that of the arrangement found, and another search could give a different one", "on this polar face the barrier is rough, as the potential's slope in the semiconductor's middle is followed in a straight line to the face", "every interface is clean and at 0 K; the search lets the outer 3 to 4 Å of each crystal mix, which for a reactive metal can take up most or all of the contact, as that may be only 11 Å thick", "the search is short and can miss the lowest arrangement, and the barriers have no image lowering or band bending", "the k-mesh is shifted to leave out the zone's centre, so states at a band's very edge aren't sampled; a negative barrier means that the Fermi level lies in the band, and its size is rough", "VASP supplied the band edges' small steps from the k-mesh to the true extrema, and the spin–orbit shift", "in choosing the cells, any more or less N than a stoichiometric face has was priced at whichever end of the semiconductor's range of chemical potentials favours it least", "the search could add or remove outer atoms, so the element that meets the contact needn't be the one that usually ends this face"], "electron_barrier_eV": 2.04, "hole_barrier_eV": 3.57, "hse06_band_gap_eV": 5.61, "interface_energy_J_per_m2": 2.67, "interface_energy_with_no_reservoir_J_per_m2": 2.69, "values_are": "means over the cells", "cells_without_a_result": 0, "barrier_standard_error_eV": 0.27, "barrier_standard_error_is": "from the 0.27 eV by which such a contact's cells usually scatter", "chemical_potentials_against_the_elements_eV": {"Al": -1.63, "N": -1.63, "Nb": -0.04, "Cr": -0.02}, "cells": [{"contact_face": "(111)", "contact_strains_percent": [-2.9, -2.9], "area_angstrom2": 58.5, "formula": "Al63Cr39N63Nb24", "electron_barrier_eV": 2.04, "hole_barrier_eV": 3.57, "interface_energy_J_per_m2": 2.67, "rough_electron_barrier_at_the_opposite_face_eV": 2.94, "k_mesh": [4, 4, 1], "largest_force_eV_per_angstrom": 0.091, "relaxation_settled": true, "thickest_mixed_layer_angstrom": 0.0, "contact_atoms": 63, "contact_atoms_over_3.6_angstrom_from_the_semiconductors": 45, "structure_from_the_learned_potential": {"lattice_angstrom": [[6.212, 5.38, 0.0], [-7.765, 2.69, 0.0], [0.495, 0.886, 37.546]], "species": ["Cr", "Cr", "Cr", "Cr", "Cr", "Cr", "Cr", "Cr", "Cr", "Nb", "Nb", "Nb", "Cr", "Cr", "Cr", "Nb", "Nb", "Nb", "Al", "Al", "Al", "Al", "Al", "Al", "Al", "N", "N", "N", "N", "N", "N", "N", "Al", "Al", "Al", "Al", "Al", "Al", "Al", "N", "N", "N", "N", "N", "N", "N", "Al", "Al", "Al", "Al", "Al", "Al", "Al", "N", "N", "N", "N", "N", "N", "N", "Al", "Al", "Al", "Al", "Al", "Al", "Al", "N", "N", "N", "N", "N", "N", "N", "Al", "Al", "Al", "Al", "Al", "Al", "Al", "N", "N", "N", "N", "N", "N", "N", "Al", "Al", "Al", "Al", "Al", "Al", "Al", "N", "N", "N", "N", "N", "N", "N", "Al", "Al", "Al", "Al", "Al", "Al", "Al", "N", "N", "N", "N", "N", "N", "N", "Al", "Al", "Al", "Al", "Al", "Al", "Al", "N", "N", "N", "N", "N", "N", "N", "Al", "Al", "Al", "Al", "Al", "Al", "Al", "N", "N", "N", "N", "N", "N", "N", "Nb", "Nb", "Nb", "Cr", "Cr", "Cr", "Nb", "Nb", "Nb", "Cr", "Cr", "Cr", "Cr", "Cr", "Cr", "Cr", "Cr", "Cr", "Nb", "Nb", "Nb", "Cr", "Cr", "Cr", "Nb", "Nb", "Nb", "Cr", "Cr", "Cr", "Cr", "Cr", "Cr", "Cr", "Cr", "Cr", "Nb", "Nb", "Nb", "Cr", "Cr", "Cr", "Nb", "Nb", "Nb"], "cartesian_positions_angstrom": [[1.837, 6.696, -15.008], [-3.587, 3.605, -15.007], [-5.961, 3.144, -15.005], [-2.834, 5.847, -14.885], [3.402, 4.922, -14.882], [5.696, 5.367, -14.884], [1.026, 4.47, -14.869], [-1.254, 4.018, -14.871], [0.277, 2.269, -14.871], [-0.578, 6.234, -13.374], [-1.984, 1.75, -13.377], [2.604, 2.77, -13.368], [-4.648, 2.688, -13.116], [4.666, 4.488, -12.706], [0.008, 3.585, -12.584], [-2.655, 4.292, -12.49], [1.951, 5.546, -12.489], [0.737, 0.924, -12.486], [-4.658, 2.689, -10.494], [-0.071, 5.35, -10.344], [-1.492, 2.641, -10.341], [1.567, 2.766, -10.34], [-3.134, 5.499, -10.125], [-1.642, 7.983, -10.128], [3.226, 5.342, -10.123], [-6.25, 3.593, -9.809], [-3.08, 3.615, -9.808], [1.567, 6.239, -9.808], [0.001, 3.585, -9.678], [-1.526, 6.241, -9.54], [-1.536, 0.935, -9.54], [3.064, 3.579, -9.537], [-6.217, 3.591, -7.813], [1.551, 6.269, -7.813], [-3.1, 3.588, -7.813], [0.0, 3.587, -7.756], [-1.535, 6.26, -7.662], [3.084, 3.579, -7.66], [-1.547, 0.919, -7.661], [-4.659, 2.689, -7.257], [1.53, 2.664, -7.168], [0.034, 5.372, -7.167], [-1.564, 2.722, -7.168], [-7.746, 2.693, -7.166], [3.093, 5.393, -7.166], [-3.11, 5.361, -7.166], [-4.658, 2.69, -5.298], [-3.108, 5.367, -5.255], [-1.557, 2.706, -5.259], [0.017, 5.376, -5.258], [0.012, 0.003, -5.254], [1.542, 2.677, -5.259], [3.098, 5.388, -5.255], [-6.202, 3.579, -4.685], [3.101, 3.586, -4.696], [-3.116, 3.58, -4.685], [-1.55, 6.271, -4.696], [-1.55, 0.901, -4.696], [0.0, 3.586, -4.68], [1.554, 6.288, -4.685], [-6.212, 3.586, -2.781], [3.106, 3.586, -2.781], [-3.106, 3.586, -2.781], [-1.553, 6.276, -2.781], [-1.553, 0.897, -2.781], [0.0, 3.586, -2.781], [1.553, 6.276, -2.781], [-4.659, 2.69, -2.193], [-3.106, 5.38, -2.193], [-1.553, 2.69, -2.193], [0.0, 5.38, -2.193], [0.0, 0.0, -2.193], [1.553, 2.69, -2.193], [3.106, 5.38, -2.193], [-4.659, 2.69, -0.294], [-3.106, 5.38, -0.294], [-1.553, 2.69, -0.294], [0.0, 5.38, -0.294], [0.0, 0.0, -0.294], [1.553, 2.69, -0.294], [3.106, 5.38, -0.294], [-6.212, 3.586, 0.294], [3.106, 3.586, 0.294], [-3.106, 3.586, 0.294], [-1.553, 6.276, 0.294], [-1.553, 0.897, 0.294], [0.0, 3.586, 0.294], [1.553, 6.276, 0.294], [-6.212, 3.586, 2.193], [3.106, 3.586, 2.193], [-3.106, 3.586, 2.193], [-1.553, 6.276, 2.193], [-1.553, 0.897, 2.193], [0.0, 3.586, 2.193], [1.553, 6.276, 2.193], [-4.659, 2.69, 2.781], [-3.106, 5.38, 2.781], [-1.553, 2.69, 2.781], [0.0, 5.38, 2.781], [0.0, 0.0, 2.781], [1.553, 2.69, 2.781], [3.106, 5.38, 2.781], [-4.661, 2.688, 4.664], [-3.111, 5.387, 4.674], [-1.552, 2.69, 4.668], [0.001, 5.383, 4.664], [0.004, -0.002, 4.664], [1.564, 2.691, 4.674], [3.103, 5.37, 4.673], [-6.211, 3.585, 5.291], [3.106, 3.586, 5.329], [-3.114, 3.59, 5.269], [-1.552, 6.277, 5.29], [-1.552, 0.886, 5.269], [0.008, 3.591, 5.269], [1.552, 6.276, 5.29], [0.021, 3.593, 7.134], [-3.122, 3.602, 7.135], [-1.558, 0.875, 7.135], [1.555, 6.277, 7.168], [-6.213, 3.589, 7.169], [-1.554, 6.274, 7.169], [3.106, 3.587, 7.243], [-1.553, 2.69, 7.675], [-0.002, 5.38, 7.803], [-7.762, 2.692, 7.804], [-4.657, 2.687, 7.804], [1.525, 2.672, 7.823], [3.104, 5.412, 7.823], [-3.076, 5.364, 7.823], [-1.552, 2.689, 9.47], [-0.056, 5.367, 9.666], [0.019, 0.056, 9.668], [-4.619, 2.646, 9.668], [1.521, 2.66, 9.72], [-3.062, 5.367, 9.721], [3.096, 5.424, 9.721], [3.106, 3.586, 10.09], [-0.084, 3.575, 10.305], [-1.518, 0.974, 10.306], [-3.054, 3.517, 10.307], [-1.565, 6.352, 10.402], [-6.138, 3.56, 10.405], [1.493, 6.225, 10.407], [-0.001, 7.17, 11.972], [-1.552, 2.69, 11.988], [3.109, 3.588, 12.134], [0.527, 4.346, 12.167], [-4.021, 3.666, 12.17], [5.043, 5.451, 12.172], [1.101, 1.751, 12.887], [-2.069, 5.457, 12.887], [2.52, 6.236, 12.889], [-0.51, 3.587, 14.372], [-2.86, 3.136, 14.368], [-1.294, 1.325, 14.371], [-1.299, 7.624, 14.406], [-5.168, 2.683, 14.404], [0.25, 5.813, 14.408], [1.787, 4.026, 14.458], [-4.389, 4.906, 14.454], [4.149, 4.494, 14.46], [1.026, 1.779, 15.932], [2.584, 6.275, 15.933], [-2.064, 5.367, 15.932], [-0.004, 7.16, 16.494], [3.102, 3.578, 16.518], [-1.553, 2.678, 16.467], [0.511, 4.472, 16.979], [-4.141, 3.573, 16.959], [5.176, 5.373, 16.974], [-6.475, 3.12, 18.517], [2.839, 4.937, 18.537], [-1.81, 4.017, 18.515], [-1.048, 6.255, 18.535], [2.065, 2.683, 18.524], [-2.581, 1.786, 18.512], [1.286, 6.71, 18.523], [-3.37, 5.821, 18.521], [-0.25, 2.228, 18.531], [0.512, 4.472, 20.078], [-4.142, 3.574, 20.016], [5.174, 5.371, 20.061], [1.043, 1.771, 20.573], [2.588, 6.276, 20.573], [-2.088, 5.364, 20.572], [-0.023, 7.144, 21.119], [3.096, 3.6, 21.121], [-1.532, 2.67, 21.117]]}, "structure_relaxed_in_r2scan": {"lattice_angstrom": [[6.212, 5.38, 0.0], [-7.765, 2.69, 0.0], [0.514, 0.881, 37.683]], "species": ["Cr", "Cr", "Cr", "Cr", "Cr", "Cr", "Cr", "Cr", "Cr", "Nb", "Nb", "Nb", "Cr", "Cr", "Cr", "Nb", "Nb", "Nb", "Al", "Al", "Al", "Al", "Al", "Al", "Al", "N", "N", "N", "N", "N", "N", "N", "Al", "Al", "Al", "Al", "Al", "Al", "Al", "N", "N", "N", "N", "N", "N", "N", "Al", "Al", "Al", "Al", "Al", "Al", "Al", "N", "N", "N", "N", "N", "N", "N", "Al", "Al", "Al", "Al", "Al", "Al", "Al", "N", "N", "N", "N", "N", "N", "N", "Al", "Al", "Al", "Al", "Al", "Al", "Al", "N", "N", "N", "N", "N", "N", "N", "Al", "Al", "Al", "Al", "Al", "Al", "Al", "N", "N", "N", "N", "N", "N", "N", "Al", "Al", "Al", "Al", "Al", "Al", "Al", "N", "N", "N", "N", "N", "N", "N", "Al", "Al", "Al", "Al", "Al", "Al", "Al", "N", "N", "N", "N", "N", "N", "N", "Al", "Al", "Al", "Al", "Al", "Al", "Al", "N", "N", "N", "N", "N", "N", "N", "Nb", "Nb", "Nb", "Cr", "Cr", "Cr", "Nb", "Nb", "Nb", "Cr", "Cr", "Cr", "Cr", "Cr", "Cr", "Cr", "Cr", "Cr", "Nb", "Nb", "Nb", "Cr", "Cr", "Cr", "Nb", "Nb", "Nb", "Cr", "Cr", "Cr", "Cr", "Cr", "Cr", "Cr", "Cr", "Cr", "Nb", "Nb", "Nb", "Cr", "Cr", "Cr", "Nb", "Nb", "Nb"], "cartesian_positions_angstrom": [[1.814, 6.726, -15.052], [-3.603, 3.605, -15.056], [-5.948, 3.16, -15.048], [-2.856, 5.863, -14.978], [3.384, 4.954, -14.982], [5.694, 5.387, -14.975], [1.007, 4.496, -14.981], [-1.282, 4.033, -14.983], [0.28, 2.279, -14.991], [-0.588, 6.266, -13.454], [-2.0, 1.772, -13.457], [2.592, 2.796, -13.447], [-4.67, 2.733, -13.036], [4.648, 4.492, -12.72], [0.011, 3.602, -12.75], [-2.627, 4.38, -12.612], [1.98, 5.509, -12.6], [0.644, 0.943, -12.604], [-4.655, 2.688, -10.458], [-0.055, 5.324, -10.36], [-1.476, 2.671, -10.365], [1.532, 2.766, -10.365], [-3.137, 5.497, -10.192], [-1.639, 7.983, -10.193], [3.227, 5.343, -10.192], [-6.246, 3.587, -9.798], [-3.086, 3.614, -9.794], [1.571, 6.242, -9.797], [0.0, 3.587, -9.617], [-1.526, 6.244, -9.569], [-1.536, 0.935, -9.571], [3.065, 3.578, -9.568], [-6.22, 3.59, -7.836], [1.555, 6.263, -7.836], [-3.096, 3.59, -7.835], [0.001, 3.586, -7.751], [-1.534, 6.261, -7.704], [3.085, 3.576, -7.704], [-1.548, 0.918, -7.705], [-4.658, 2.688, -7.249], [1.538, 2.663, -7.156], [0.03, 5.378, -7.155], [-1.566, 2.714, -7.156], [-7.75, 2.693, -7.164], [3.097, 5.388, -7.164], [-3.108, 5.365, -7.164], [-4.658, 2.689, -5.312], [-3.108, 5.369, -5.268], [-1.56, 2.702, -5.266], [0.016, 5.379, -5.266], [0.01, 0.002, -5.269], [1.546, 2.676, -5.267], [3.099, 5.386, -5.269], [-6.203, 3.578, -4.676], [3.103, 3.586, -4.682], [-3.117, 3.582, -4.676], [-1.551, 6.272, -4.682], [-1.55, 0.899, -4.682], [0.0, 3.586, -4.672], [1.556, 6.287, -4.676], [-6.212, 3.586, -2.781], [3.106, 3.586, -2.781], [-3.106, 3.586, -2.781], [-1.553, 6.276, -2.781], [-1.553, 0.897, -2.781], [0.0, 3.586, -2.781], [1.553, 6.276, -2.781], [-4.659, 2.69, -2.193], [-3.106, 5.38, -2.193], [-1.553, 2.69, -2.193], [0.0, 5.38, -2.193], [0.0, 0.0, -2.193], [1.553, 2.69, -2.193], [3.106, 5.38, -2.193], [-4.659, 2.69, -0.294], [-3.106, 5.38, -0.294], [-1.553, 2.69, -0.294], [0.0, 5.38, -0.294], [0.0, 0.0, -0.294], [1.553, 2.69, -0.294], [3.106, 5.38, -0.294], [-6.212, 3.586, 0.294], [3.106, 3.586, 0.294], [-3.106, 3.586, 0.294], [-1.553, 6.276, 0.294], [-1.553, 0.897, 0.294], [0.0, 3.586, 0.294], [1.553, 6.276, 0.294], [-6.212, 3.586, 2.193], [3.106, 3.586, 2.193], [-3.106, 3.586, 2.193], [-1.553, 6.276, 2.193], [-1.553, 0.897, 2.193], [0.0, 3.586, 2.193], [1.553, 6.276, 2.193], [-4.659, 2.69, 2.781], [-3.106, 5.38, 2.781], [-1.553, 2.69, 2.781], [0.0, 5.38, 2.781], [0.0, 0.0, 2.781], [1.553, 2.69, 2.781], [3.106, 5.38, 2.781], [-4.663, 2.688, 4.674], [-3.113, 5.387, 4.684], [-1.554, 2.689, 4.676], [0.0, 5.383, 4.674], [0.003, -0.003, 4.674], [1.563, 2.69, 4.684], [3.101, 5.369, 4.684], [-6.213, 3.584, 5.278], [3.106, 3.585, 5.317], [-3.114, 3.589, 5.256], [-1.552, 6.275, 5.278], [-1.553, 0.888, 5.256], [0.006, 3.59, 5.256], [1.552, 6.276, 5.278], [0.02, 3.594, 7.138], [-3.125, 3.598, 7.14], [-1.557, 0.873, 7.14], [1.555, 6.278, 7.177], [-6.217, 3.585, 7.178], [-1.553, 6.271, 7.177], [3.105, 3.585, 7.258], [-1.554, 2.688, 7.656], [0.0, 5.375, 7.772], [-7.769, 2.688, 7.773], [-4.658, 2.69, 7.774], [1.523, 2.674, 7.79], [3.106, 5.41, 7.792], [-3.08, 5.36, 7.793], [-1.555, 2.688, 9.472], [-0.035, 5.36, 9.674], [-0.0, 0.037, 9.677], [-4.625, 2.669, 9.677], [1.5, 2.649, 9.718], [-3.046, 5.352, 9.722], [3.098, 5.442, 9.722], [3.104, 3.584, 10.06], [-0.081, 3.577, 10.283], [-1.521, 0.968, 10.282], [-3.059, 3.519, 10.283], [-1.539, 6.327, 10.332], [-6.175, 3.548, 10.324], [1.5, 6.256, 10.33], [0.016, 7.174, 11.963], [-1.553, 2.68, 12.005], [3.103, 3.577, 12.081], [0.489, 4.286, 12.244], [-3.975, 3.652, 12.26], [5.024, 5.502, 12.259], [1.11, 1.721, 12.935], [-2.03, 5.495, 12.905], [2.489, 6.244, 12.928], [-0.488, 3.608, 14.371], [-2.87, 3.159, 14.368], [-1.293, 1.314, 14.381], [-1.283, 7.626, 14.431], [-5.179, 2.687, 14.436], [0.258, 5.839, 14.426], [1.794, 4.019, 14.472], [-4.366, 4.922, 14.469], [4.136, 4.507, 14.468], [1.027, 1.802, 16.004], [2.587, 6.292, 16.0], [-2.056, 5.388, 15.99], [0.006, 7.178, 16.509], [3.11, 3.588, 16.506], [-1.55, 2.693, 16.439], [0.517, 4.487, 17.01], [-4.138, 3.584, 17.0], [5.185, 5.38, 17.013], [-6.466, 3.139, 18.561], [2.847, 4.945, 18.562], [-1.807, 4.024, 18.54], [-1.042, 6.27, 18.567], [2.072, 2.695, 18.556], [-2.571, 1.797, 18.544], [1.294, 6.724, 18.564], [-3.361, 5.832, 18.552], [-0.256, 2.241, 18.551], [0.52, 4.48, 20.11], [-4.133, 3.584, 20.082], [5.178, 5.378, 20.12], [1.056, 1.784, 20.623], [2.583, 6.286, 20.622], [-2.075, 5.374, 20.618], [-0.016, 7.161, 21.127], [3.109, 3.599, 21.131], [-1.532, 2.676, 21.116]]}}], "run_times": ["structure search with the learned potential PET-MAD, 2 runs (189 to 246 atoms): 1,265 to 1,315 s each on 16 vCPUs (AMD EPYC).", "r²SCAN relaxation in our DFT code (189 atoms): 228 s on 16 vCPUs (AMD EPYC).", "r²SCAN single point in our DFT code (189 atoms): 1,772 s on 16 vCPUs (Intel Xeon)."]}